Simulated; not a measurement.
{"fragment": "SiClF3", "formula": "SiClF3", "face": "C54-TiSi₂(111)", "about": "Part of a network of reactions for the thermal atomic layer deposition of TiSi2 on itself. The slab was cut from the crystal at rev-vdW-DF2's lattice (a = 4.805, b = 8.267, c = 8.541 Å), and is 6.9 Å thick, with its lowest 42% of atoms held and Si outermost. In rev-vdW-DF2 it had the lowest surface energy of 26 endings of 9 low-index faces that aren't polar, each in its smallest cell, at chemical potentials midway between those of the film's equilibria with its two neighbouring solids. In rev-vdW-DF2's tests of this slab with Cl, CO and an adatom, a finer k-mesh than the energies' moved an energy of adsorption by up to 0.01 eV (1.1%), a wider cell (where the site was the same) by 0.006 eV (0.5%), and more held layers by 0.04 eV (3.5%), where the percentages are of those energies' mean size. The film is taken to be this form of the crystal, though it may grow in another, or be amorphous.", "method": "Plane-wave PAW DFT. rev-vdW-DF2 made the structures and vibrations, from starts that learned potentials proposed, and r²SCAN+rVV10, optB88-vdW and RPBE are single points on those structures. optB88-vdW is close kin to rev-vdW-DF2, so their agreement shows little, and RPBE has no dispersion, so it binds large fragments too weakly. A star marks what is adsorbed. Each fragment is alone in its cell on a clean face, where a film that grows is crowded and rough. Energies are electronic, with no zero-point energy unless they say so. The slab is Ti24Si48, with its lowest 30 atoms held, in a cell of 1.36 nm² by 25 Å, with a dipole correction. Its k-mesh is 2×2 shifted for structures and 3×3 for energies, which are extrapolated from a Gaussian smearing of 0.2 eV. Each energy had a search for lower electronic states. rev-vdW-DF2's also tested for a magnet, and the other methods have spin only where it found one. Free molecules and solids were relaxed in rev-vdW-DF2 too, in cells and meshes of their own, and each method has one cutoff for them and the slab. Atoms count as bonded within 1.22 times the sum of their covalent radii plus 0.1 Å, and hollows of different stacking aren't told apart. Wavenumbers are with the slab held still, so by the reduced mass the stretch of a bond to one of its atoms is too low, by up to about half where that atom is much the lighter.", "search": "The learned potential PET-MAD relaxed 112 starts, which were made by bringing the free molecule down onto the face, so a form that lies behind a barrier isn't among them. It then tried 96 changes to the lowest. Another learned potential relaxed 144 more starts. DFT relaxed 5 of the proposed structures.", "known_errors": ["Against 9 binding energies of H, O and small molecules on Ru, Rh and Ir, derived from measurements, the mean absolute error was 0.33 eV (29% of the mean size) in rev-vdW-DF2, 0.49 (43%) in r²SCAN+rVV10, 0.33 (29%) in optB88-vdW and 0.29 (25%) in RPBE. In rev-vdW-DF2, all of them were too strong. RPBE's error is mostly that of NH₃ and two alkanes, which it binds too weakly or not at all. In rev-vdW-DF2, 7 differences between them of over 0.2 eV (0.61 on average) were 25% off, and 100% had the right sign. So rev-vdW-DF2 missed our pass mark (0.2 eV and 25%, with differences under 50% off and 85% right in sign). Trends between faces are barely tested. No measured case had a halogen, a precursor or a large ligand, or was on Mo or a compound.", "A random 75 early fragments were searched again, about three times as hard and from another seed. In rev-vdW-DF2 that found a state over 0.1 eV lower (3% of a mean formation energy) in 6 of them, by at most 0.8 eV. The larger ones among them had had about 50 to 65 starts on PET-MAD, where later ones have 112."], "adsorption_energy_eV": {"reaction": "SiClF3(g) → SiClF3*", "rev-vdW-DF2": -0.25, "r²SCAN+rVV10": -0.28, "optB88-vdW": -0.34, "RPBE": 0.13, "range": "0.47 eV, 188% of their mean size (0.09 eV without RPBE)", "signs": "differ, but only by RPBE's"}, "formation_energy_eV": {"reaction": "3 HF(g) + SiH4(g) + HCl(g) → SiClF3* + 4 H2(g)", "rev-vdW-DF2": -4.89, "r²SCAN+rVV10": -5.25, "optB88-vdW": -5.16, "RPBE": -4.04, "range": "1.21 eV, 25% of their mean size (0.36 eV without RPBE)", "signs": "agree"}, "desorption": {"about": "Whole, by detailed balance with an ideal gas, assuming that every collision sticks with no barrier, on 15 sites a nm². It may react sooner. The adsorbate's atoms vibrate harmonically on a rigid slab, with imaginary modes and those under 50 cm⁻¹ raised to that, which understates the entropy of what is loosely bound.", "°C": [200, 300, 400], "rev-vdW-DF2_zero_point_change_on_adsorbing_eV": 0.02, "free_energy_of_adsorption_at_10_Pa_eV": {"rev-vdW-DF2": [0.91, 1.13, 1.36], "r²SCAN+rVV10": [0.88, 1.11, 1.33], "optB88-vdW": [0.82, 1.05, 1.27]}, "log10_rate_constant_per_s": {"rev-vdW-DF2": [13.5, 13.8, 13.9], "r²SCAN+rVV10": [13.3, 13.6, 13.8], "optB88-vdW": [12.6, 13.0, 13.3], "range": [0.9, 0.8, 0.6]}, "unbound_at_this_structure_or_too_weakly_bound_for_a_rate_in": ["RPBE"]}, "in_rev-vdW-DF2": {"bonded": "no bond to the slab", "bonds_to_the_slab_Å": "none, and the nearest contact is 3.70 Å", "own_bonds_Å": {"F1–Si2": 1.58, "Si2–F3": 1.58, "Si2–F4": 1.58, "Si2–Cl5": 2.01}, "bader_charge_e": -0.05, "bader_charges_e": {"F1": -0.83, "Si2": 3.22, "F3": -0.85, "F4": -0.85, "Cl5": -0.74}, "work_function_eV": {"clean": 4.68, "with_it": 4.71}, "largest_move_of_a_slab_atom_Å": 0.01, "wavenumbers_cm-1": "7 12 21 28 32 37 208 208 319 326 329 559 831 954 961", "poses_and_their_eV_above_it_on_the_structures_mesh": [["no bond to the slab", 0.0], ["no bond to the slab", 0.05]], "structure_Å": "F1 0.00 0.00 5.05; Si2 -0.05 -0.15 3.48; F3 -1.24 0.73 2.93; F4 1.30 0.39 2.88; Cl5 -0.32 -2.09 2.98"}, "run_times": ["a search for a fragment's poses with the learned potential PET-MAD (77 atoms): 444 s on 16 vCPUs (AMD EPYC).", "relaxations with a learned potential, and not DFT (77 atoms): 15 s on one shared H100.", "rev-vdW-DF2 relaxation of a slab, 6 runs (72 to 77 atoms): 25 to 277 s each on 16 vCPUs (AMD EPYC).", "rev-vdW-DF2 single point on a slab, with a search for lower electronic states, 3 runs (72 to 77 atoms): 14 to 382 s each on 16 vCPUs (AMD EPYC).", "r²SCAN+rVV10 single point on a slab, with a search for lower electronic states, 2 runs (72 to 77 atoms): 85 to 170 s each on 16 vCPUs (AMD EPYC).", "optB88-vdW single point on a slab, with a search for lower electronic states, 2 runs (72 to 77 atoms): 27 to 50 s each on 16 vCPUs (AMD EPYC).", "RPBE single point on a slab, with a search for lower electronic states, 2 runs (72 to 77 atoms): 19 to 42 s each on 16 vCPUs (AMD EPYC).", "rev-vdW-DF2 force constants of an adsorbate by finite differences in the DFT code (77 atoms): 472 s on 16 vCPUs (AMD EPYC)."]}